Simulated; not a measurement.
{"property": "hyperfine couplings of a paramagnetic defect, as ESR and ENDOR would see them", "host": "β-Si₃N₄", "formula": "Si3N4", "defect": "Mg on a site of Si next to P on a site of Si", "symbol": "Mg_Si–P_Si", "charge": 1, "spin_S": "1", "method": "Every coupling is calculated by DFT, and not measured, in the plane-wave PAW program VASP 6.6.1 (a patched build), with the tensors as in Szász, Hornos, Marsman and Gali (Phys. Rev. B 88, 075202). Each is under its method's name: the screened hybrid HSE06; DD-PBE0, an unscreened hybrid with a share of 1/ε∞ = 0.248 of exact exchange (with ε∞ from r²SCAN in our DFT code); the meta-GGA r²SCAN; or the GGA PBEsol. With less exact exchange a trapped carrier tends to spread further. The cell has 168 sites, on r²SCAN's lattice from our DFT code, with the Γ point alone, a cutoff of 405 eV and the PAW files Mg_pv, N, P_GW and Si_GW. The starting structure and the spin came from an earlier search over sites, shapes and spins, in r²SCAN and HSE06 in our DFT code. HSE06 relaxed it at that spin, aiming at forces under 0.05 eV/Å. Each method was then made self-consistent at that one structure and spin, from HSE06's orbitals. The contact term includes VASP's perturbative term for the core's polarisation at N, which VASP finds with a GGA's potential in every method. It leaves out the frozen core's polarisation at Mg, P and Si. No zero-field splitting is given, since this method can't give one for spins on heavier atoms or on separate anions. The calculation is scalar-relativistic, with no spin–orbit coupling, and so has no g shift and no orbital term. It has no vibrations either. Nuclear spins, moments and abundances are from EasySpin's table, after Stone (IAEA INDC(NDS)-0658 and 0650).", "lab_check": "For nuclei other than transition-metal guests' own, the method passed its check against 73 measured couplings of 45 centres: HSE06's median error in a coupling's size was 7%, with 65 within 30%. DD-PBE0's was 7%, r²SCAN's 10% and PBEsol's 19%. HSE06's median error in 16 measured quadrupole couplings' sizes was 8%, and 58 of 71 centres had the point group of their source's model. Signs weren't checked, and many of the measured values were read from abstracts or from others' tables. Another 8 measured centres have no finished calculation.", "known_error": "In tests in HSE06 on a few centres, the largest coupling of the atom with the most spin changed by up to 7% in a cell twice as large (5 centres, in SiC, AlN, Si₃N₄ and HfO₂), by up to 3% with a higher cutoff and finer grids (9 centres), and by under 1% when relaxed further (10). In the first two of those tests, weaker couplings changed by up to 11% and 6%. All of those were at the Γ point. For five more centres in smaller cells of InGaZnO₄, In₂O₃ and ZnO, three of them at a mean-value point, the higher cutoff and finer grids changed none by over 4%. In narrower gaps the spin reaches further, and the errors are larger: for Se⁺ in Si, in PBEsol, 512 sites on a mesh changed the nearest Si's coupling by about 20%, and a weaker one by over a factor of two. Each PAW file was tested on a few small radicals or free ions, against all-electron X2C in PySCF in the same functional, with the coupling's operator by our own code. Each isotope below has VASP's error in a for the worst test with s-like spin, and for the worst with pure p or d spin, whose a comes from polarisation alone, where there was such a test. Those errors are percentages of the all-electron HSE06 value, and a positive one lies on the side away from zero. With p or d spin, much of r²SCAN's and PBEsol's difference from HSE06 in a is this error in the core's treatment, so b and the atoms' spins compare the functionals more fairly. The field gradients weren't tested in that way. Quadrupole couplings of B, Zn, Ga, Ge and In may be somewhat off. Searching 61 defects again, with three times the random moves, found a lower state at 7 of their 183 stable charges (4%).", "definitions": "Couplings are for H = S·A·I, with the state's whole spin S, and include the sign of the isotope's magnetic moment. The isotropic part a is the contact term. The axial part b is half of the dipolar principal value of largest size, so an axial tensor has a + 2b along its axis and a − b across it. At g = 2, 28.0 MHz splits a line by 1 mT. Vzz is the electric field gradient's principal value of largest size, and η is |Vxx − Vyy|/|Vzz|. In the methods other than HSE06, b and Vzz are from the principal values whose axes lie nearest to HSE06's. An atom's spin is the net spin, in electrons, of all the space that is nearer to it than to any other atom, so a vacancy's is shared among its neighbours. The parts by angular momentum are those within its PAW sphere, which misses much of a diffuse orbital and can take in some of a neighbour's. Places are in Å from the defect's middle. They and the axes are in the Cartesian frame of the primitive cell below. A small v is a vacancy.", "structure_in_HSE06": {"in_words": "One P lies on a 4-fold site of Si, with 4 N at 1.57 to 1.69 Å. One Mg lies on a 4-fold site of Si, with 4 N at 1.91 to 1.98 Å. Those two atoms are 2.90 Å apart.", "atoms_as_element_x_y_z_spin": ["P -0.02 -0.02 -1.45 0.00", "Mg 0.02 0.02 1.45 0.00", "N 0.01 0.98 -0.24 0.00", "N -0.04 0.85 -2.87 0.00", "N -1.35 -1.04 -1.43 0.00", "N 1.32 -1.04 -1.37 0.04", "N -1.50 -1.14 1.50 0.03", "N 0.03 1.03 3.15 0.71", "N 1.56 -1.23 1.52 0.75"]}, "spin_on_all_atoms_by_element": {"HSE06": {"Mg": 0.0, "N": 2.0, "P": 0.0, "Si": 0.0}, "DD-PBE0": {"Mg": 0.0, "N": 2.0, "P": 0.0, "Si": 0.0}, "r²SCAN": {"Mg": 0.0, "N": 2.03, "P": 0.0, "Si": -0.03}, "PBEsol": {"Mg": 0.0, "N": 2.0, "P": 0.0, "Si": 0.0}}, "isotopes": {"²⁵Mg": {"I": "5/2", "γ/2π_MHz/T": -2.608, "Q_barn": 0.199, "natural_abundance_percent": 10.0, "tests_on_radicals": {"with s-like spin": {"all_electron_a_in_HSE06_MHz": -177, "VASP's_error_percent": {"HSE06": 0, "r²SCAN": -6, "PBEsol": 0}}, "VASP's_error_in_b_in_HSE06_percent": 1}}, "³¹P": {"I": "1/2", "γ/2π_MHz/T": 17.251, "natural_abundance_percent": 100.0, "tests_on_radicals": {"with s-like spin": {"all_electron_a_in_HSE06_MHz": 1159, "VASP's_error_percent": {"HSE06": 2, "r²SCAN": -4, "PBEsol": 3}}, "with pure p spin": {"all_electron_a_in_HSE06_MHz": 131, "VASP's_error_percent": {"HSE06": 14, "r²SCAN": -21, "PBEsol": 31}}, "VASP's_error_in_b_in_HSE06_percent": -1}}, "¹⁴N": {"I": "1", "γ/2π_MHz/T": 3.078, "Q_barn": 0.02044, "natural_abundance_percent": 99.632, "tests_on_radicals": {"with s-like spin": {"all_electron_a_in_HSE06_MHz": 127, "VASP's_error_percent": {"HSE06": 2, "r²SCAN": 13, "PBEsol": 5}}, "with pure p spin": {"all_electron_a_in_HSE06_MHz": 26.2, "VASP's_error_percent": {"HSE06": 6, "r²SCAN": 67, "PBEsol": 22}}, "VASP's_error_in_b_in_HSE06_percent": 3}}, "²⁹Si": {"I": "1/2", "γ/2π_MHz/T": -8.465, "natural_abundance_percent": 4.6832, "tests_on_radicals": {"with s-like spin": {"all_electron_a_in_HSE06_MHz": -416, "VASP's_error_percent": {"HSE06": 1, "r²SCAN": -5, "PBEsol": 2}}, "with pure p spin": {"all_electron_a_in_HSE06_MHz": -145, "VASP's_error_percent": {"HSE06": 3, "r²SCAN": -15, "PBEsol": 8}}, "VASP's_error_in_b_in_HSE06_percent": -1}}}, "about_the_shells": "No symmetry was imposed on the runs. The approximate point group has those of the crystal's operations that keep the nearby atoms within 0.07 Å (0.2 Å in a flexible network, if its bonds match), and the main spins and their couplings within 15%, in HSE06 or on a mesh if one was run. Spins and tensors are averaged over it, since the supercell and its k-point often have less symmetry than the defect. Where they split like nuclei by more than that, the group found is too low. A shell is the nuclei of one element that lie about as far from the defect's middle and whose principal values match within about 5% of the largest, by symmetry or by chance. Its values are their mean, and its place, neighbours and axis are those of one of them. Only the defect's own atoms, those with the most spin and the most strongly coupled are given, and none that lies nearly as close to the defect's image in the next cell. The values are for one frozen structure, whose spin can be gathered on fewer atoms than ESR finds. A real centre that hops or tunnels between like distortions shows their average, and one on another of the host's sites may differ.", "approximate_point_group": "C1", "shells": [{"nucleus": "²⁵Mg", "count": 1, "role": "the defect's own", "place_Å": "0.02 0.02 1.45", "from_the_nearest_atom_with_the_most_spin_Å": 1.98, "neighbours": "4 N at 1.91 to 1.98 Å", "spin_on_each_atom": {"HSE06": -0.002, "DD-PBE0": -0.002, "r²SCAN": -0.004, "PBEsol": -0.001}, "spin_in_its_sphere_in_HSE06": {"s": -0.003, "p": -0.003, "d": 0.001}, "isotropic_a_MHz": {"HSE06": 3.26, "DD-PBE0": 3.26, "r²SCAN": 2.78, "PBEsol": 2.09}, "axial_b_MHz": {"HSE06": 0.11, "DD-PBE0": 0.11, "r²SCAN": 0.07, "PBEsol": 0.06}, "principal_values_in_HSE06_MHz": [3.48, 3.2, 3.09], "axis_of_b_in_HSE06": "0.67 0.70 -0.24", "quadrupole_coupling_eQVzz/h_MHz": {"HSE06": 4.97, "DD-PBE0": 4.96, "r²SCAN": 4.4, "PBEsol": 3.66}, "η_in_HSE06": 0.42}, {"nucleus": "³¹P", "count": 1, "role": "the defect's own", "place_Å": "-0.02 -0.02 -1.45", "from_the_nearest_atom_with_the_most_spin_Å": 3.58, "neighbours": "4 N at 1.57 to 1.69 Å", "spin_on_each_atom": {"HSE06": 0.001, "DD-PBE0": 0.001, "r²SCAN": 0.001, "PBEsol": 0.002}, "spin_in_its_sphere_in_HSE06": {"p": -0.001, "d": 0.001}, "isotropic_a_MHz": {"HSE06": -2.71, "DD-PBE0": -2.67, "r²SCAN": -3.28, "PBEsol": -2.62}, "axial_b_MHz": {"HSE06": 0.47, "DD-PBE0": 0.47, "r²SCAN": 0.46, "PBEsol": 0.38}, "principal_values_in_HSE06_MHz": [-3.26, -3.1, -1.76], "axis_of_b_in_HSE06": "0.40 -0.22 0.89"}, {"nucleus": "¹⁴N", "count": 1, "role": "the one with the most spin in HSE06", "place_Å": "1.56 -1.23 1.52", "neighbours": "2 Si at 1.74 Å and 1 Mg at 1.98 Å", "spin_on_each_atom": {"HSE06": 0.747, "DD-PBE0": 0.75, "r²SCAN": 0.688, "PBEsol": 0.533}, "spin_in_its_sphere_in_HSE06": {"s": 0.018, "p": 0.49}, "isotropic_a_MHz": {"HSE06": 11.7, "DD-PBE0": 11.5, "r²SCAN": 21.3, "PBEsol": 6.75}, "core's_part_of_a_in_HSE06_MHz": -17.7, "axial_b_MHz": {"HSE06": 18.0, "DD-PBE0": 18.1, "r²SCAN": 17.0, "PBEsol": 12.7}, "principal_values_in_HSE06_MHz": [47.7, -6.41, -6.21], "axis_of_b_in_HSE06": "-0.03 0.02 1.00", "quadrupole_coupling_eQVzz/h_MHz": {"HSE06": 5.06, "DD-PBE0": 5.09, "r²SCAN": 4.58, "PBEsol": 3.28}, "η_in_HSE06": 0.68}, {"nucleus": "¹⁴N", "count": 1, "place_Å": "0.03 1.03 3.15", "from_the_nearest_atom_with_the_most_spin_Å": 3.17, "neighbours": "2 Si at 1.72 to 1.74 Å and 1 Mg at 1.98 Å", "spin_on_each_atom": {"HSE06": 0.709, "DD-PBE0": 0.717, "r²SCAN": 0.509, "PBEsol": 0.364}, "spin_in_its_sphere_in_HSE06": {"s": 0.016, "p": 0.46}, "isotropic_a_MHz": {"HSE06": 10.2, "DD-PBE0": 9.94, "r²SCAN": 13.8, "PBEsol": 3.58}, "core's_part_of_a_in_HSE06_MHz": -16.6, "axial_b_MHz": {"HSE06": 16.8, "DD-PBE0": 17.0, "r²SCAN": 12.2, "PBEsol": 8.14}, "principal_values_in_HSE06_MHz": [43.7, -6.78, -6.38], "axis_of_b_in_HSE06": "1.00 0.01 0.02", "quadrupole_coupling_eQVzz/h_MHz": {"HSE06": 4.78, "DD-PBE0": 4.85, "r²SCAN": 3.06, "PBEsol": 1.73}, "η_in_HSE06": 0.64}, {"nucleus": "²⁹Si", "count": 1, "place_Å": "0.00 -0.06 4.48", "from_the_nearest_atom_with_the_most_spin_Å": 3.54, "neighbours": "4 N at 1.72 to 1.74 Å", "spin_on_each_atom": {"HSE06": 0.0, "DD-PBE0": 0.0, "r²SCAN": -0.002, "PBEsol": 0.003}, "spin_in_its_sphere_in_HSE06": {"s": -0.004, "p": -0.008, "d": 0.006}, "isotropic_a_MHz": {"HSE06": 15.7, "DD-PBE0": 15.8, "r²SCAN": 13.3, "PBEsol": 9.21}, "axial_b_MHz": {"HSE06": 0.15, "DD-PBE0": 0.15, "r²SCAN": 0.12, "PBEsol": 0.07}, "principal_values_in_HSE06_MHz": [16.0, 15.7, 15.5], "axis_of_b_in_HSE06": "0.94 0.27 0.20"}, {"nucleus": "²⁹Si", "count": 1, "place_Å": "3.09 -0.40 1.50", "from_the_nearest_atom_with_the_most_spin_Å": 1.74, "neighbours": "4 N at 1.72 to 1.74 Å", "spin_on_each_atom": {"HSE06": 0.002, "DD-PBE0": 0.002, "r²SCAN": -0.002, "PBEsol": 0.003}, "spin_in_its_sphere_in_HSE06": {"s": -0.003, "p": -0.008, "d": 0.007}, "isotropic_a_MHz": {"HSE06": 15.1, "DD-PBE0": 15.1, "r²SCAN": 14.8, "PBEsol": 10.8}, "axial_b_MHz": {"HSE06": -0.18, "DD-PBE0": -0.18, "r²SCAN": -0.15, "PBEsol": -0.12}, "principal_values_in_HSE06_MHz": [15.4, 15.2, 14.7], "axis_of_b_in_HSE06": "0.95 -0.19 -0.23"}, {"nucleus": "²⁹Si", "count": 1, "place_Å": "1.22 -2.94 1.50", "from_the_nearest_atom_with_the_most_spin_Å": 1.74, "neighbours": "4 N at 1.71 to 1.74 Å", "spin_on_each_atom": {"HSE06": 0.005, "DD-PBE0": 0.005, "r²SCAN": 0.002, "PBEsol": 0.006}, "spin_in_its_sphere_in_HSE06": {"s": -0.003, "p": -0.007, "d": 0.008}, "isotropic_a_MHz": {"HSE06": 13.9, "DD-PBE0": 13.9, "r²SCAN": 13.8, "PBEsol": 9.85}, "axial_b_MHz": {"HSE06": 0.16, "DD-PBE0": 0.16, "r²SCAN": 0.15, "PBEsol": 0.18}, "principal_values_in_HSE06_MHz": [14.3, 13.8, 13.7], "axis_of_b_in_HSE06": "0.85 -0.51 0.13"}, {"nucleus": "²⁹Si", "count": 1, "place_Å": "-0.18 2.74 2.98", "from_the_nearest_atom_with_the_most_spin_Å": 4.57, "neighbours": "4 N at 1.71 to 1.74 Å", "spin_on_each_atom": {"HSE06": -0.002, "DD-PBE0": -0.002, "r²SCAN": -0.004, "PBEsol": 0.0}, "spin_in_its_sphere_in_HSE06": {"s": -0.003, "p": -0.009, "d": 0.005}, "isotropic_a_MHz": {"HSE06": 12.2, "DD-PBE0": 12.3, "r²SCAN": 9.77, "PBEsol": 6.13}, "axial_b_MHz": {"HSE06": 0.22, "DD-PBE0": 0.23, "r²SCAN": 0.15, "PBEsol": 0.07}, "principal_values_in_HSE06_MHz": [12.7, 12.1, 11.9], "axis_of_b_in_HSE06": "1.00 0.06 -0.01"}], "agreement_between_methods": {"about": "Each is against HSE06. The overlap is 1 − Σ|s − s′|/Σ(|s| + |s′|) over all atoms, and is 1 where their spins are the same. The counts and the mean are over the shells above that have a principal value of 5 MHz or more in HSE06, and the mean is of the changes' sizes, in the principal value whose axis lies nearest to that of HSE06's largest. DD-PBE0 has nearly HSE06's share of exact exchange in this host, so their agreement is little test.", "DD-PBE0": {"overlap_of_the_atoms'_spins": 0.99, "shells_with_the_same_sign_of_a": "6 of 6", "same_strongest_shell": true, "mean_change_in_the_largest_principal_value_percent": 0}, "r²SCAN": {"overlap_of_the_atoms'_spins": 0.86, "shells_with_the_same_sign_of_a": "6 of 6", "same_strongest_shell": true, "mean_change_in_the_largest_principal_value_percent": 11}, "PBEsol": {"overlap_of_the_atoms'_spins": 0.72, "shells_with_the_same_sign_of_a": "6 of 6", "same_strongest_shell": true, "mean_change_in_the_largest_principal_value_percent": 39}}, "host_crystal": {"space_group": "P6_3/m", "primitive_cell_Å": ["0.0000 0.0000 -2.9061", "3.8027 -6.5865 0.0000", "-7.6055 0.0000 0.0000"], "supercell_matrix": [[0, 2, 1], [0, 1, -1], [-4, -1, 0]], "nearest_image_Å": 13.2}, "run_times": ["a rough start in PBEsol or PBEsol+U, an HSE06 relaxation, and the couplings in HSE06 and then in the three other methods, in VASP (168 atoms): 5,671 s on 16 vCPUs (AMD EPYC)."]}